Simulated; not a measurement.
{"material": "amorphous Si₂Tb₂O₇ on GaN", "family": "amorphous insulators on GaN and silicon carbide", "design": {"channel": "GaN", "host": "Si", "guest": "Tb", "share": 0.5, "nitrogen": 0}, "what": "one periodic stack of amorphous Si₂Tb₂O₇ and GaN(0001), with two interfaces", "formula": "Ga120Tb20H18N120O79Si20", "method": "Quenched from the melt with the learned potential PET-MAD, and partly relaxed in r²SCAN (our DFT code) with the channel's inner planes held. The barriers use this stack's line-up, HSE06 edges for the channel, and dielectric-dependent PBE0 edges for the vibrating glass. The channel is two mirrored halves, whose backs are capped with hydrogen and face each other across a gap.", "check_against_measurements": {"summary": "Barriers for holes were compared with 18 photoemission values from three groups, mostly of simple oxides on GaN. A change of insulator within one group's values was 0.63 eV off, against 1.03 eV for predicting no change, but among the metal oxides alone it was hardly better than predicting no change. Barriers for electrons failed the same check (1.6 eV off, no better than no change), and oxynitrides, the interface's own dipole and the other properties are unchecked.", "properties": {"barrier for holes": {"bar": "missed, with an error in a change of 0.63 eV, where 0.5 was allowed and predicting no change gives 1.03", "least_change_taken_as_resolved": "0.65 eV"}}, "failed": {"barrier for electrons": "an error in a change of 1.63 eV, against a bar of 0.50 and 1.60 for predicting no change"}}, "known_limit": "Against 12 measured cases on GaN and SiC, ten of this method's conduction edges were within about 0.8 eV, as often high as low. MgO's was about 3 eV too low, and that of an oxide of Al and Ti 1.5 eV too high. So a change in the barrier for electrons between insulators was no better than predicting none. Where our DFT code holds a lanthanide's 4f shell in the core, it uses pslibrary's PAW files with an added f projector. That projector was set by agreement with VASP, so a repeat in VASP isn't wholly independent.", "caveats": ["The learned potential treated Tb as Y. DFT has Tb with its 4f shell in the core, so the edges leave out any 4f levels.", "By our own rule, a cell is partly crystallised if its cations' strongest Bragg peak is over half a perfect crystal's. Glassy ones have 0.15 to 0.4 of it, and some lie between.", "The hybrid's gaps of these glasses can miss those of real films by about 2 eV either way. Silica's is 9.9 eV against a measured 8.9 (Afanas'ev and Stesmans, 2000), and MgO's barriers on GaN are 2.3 eV for holes and 0.1 for electrons, against a measured 1.2 and 2.8 (Supardan and colleagues, 2019)."], "against_photoemission": "This very pair wasn't compared. In the check's SiO₂ on GaN, the barrier for holes is within 0.1 eV of the median of 2 series of measurements (whose values span 1.2 eV). This design may miss by another amount.", "quench_ps": 13.8, "partly_crystallised": false, "strongest_bragg_peak_of_the_cations": 0.214, "barriers_ev": {"electrons": 2.82, "holes": 1.269}, "r2scan_gap_at_one_k_point_ev": 2.307, "largest_force_left_ev_angstrom": 0.05, "structure_from_learned_potential": {"lattice_angstrom": [[9.567, 5.524, 0.0], [-9.567, 5.524, 0.0], [0.0, 0.0, 46.29]], "sites_fractional": [["Ga", 0.9982, 0.4993, 0.6026], ["Ga", 0.1671, 0.8364, 0.6023], ["Ga", 1.0, 1.0, 0.6033], ["Ga", 0.1722, 0.3371, 0.6057], ["Ga", 0.3305, 0.6727, 0.6048], ["Ga", 0.3316, 0.165, 0.607], ["Ga", 0.4979, 0.5042, 0.6062], ["Ga", 0.6656, 0.8375, 0.6085], ["Ga", 0.5059, 0.0042, 0.6085], ["Ga", 0.6603, 0.3336, 0.608], ["Ga", 0.83, 0.6633, 0.6032], ["Ga", 0.8432, 0.171, 0.6101], ["N", 0.163, 0.6685, 0.59], ["N", 0.3383, 0.9992, 0.5923], ["N", 0.1665, 0.1679, 0.5921], ["N", 0.3341, 0.5072, 0.5919], ["N", 0.5017, 0.8373, 0.5931], ["N", 0.4953, 0.3358, 0.5924], ["N", 0.6655, 0.6711, 0.5931], ["N", 0.8318, 0.0011, 0.5931], ["N", 0.6731, 0.1709, 0.5947], ["N", 0.8284, 0.4959, 0.5919], ["N", 0.9986, 0.8316, 0.5905], ["N", 0.0037, 0.3342, 0.5922], ["Ga", 0.1665, 0.6668, 0.5487], ["Ga", 0.3354, 0.0006, 0.55], ["Ga", 0.1675, 0.1673, 0.5499], ["Ga", 0.3335, 0.5009, 0.5499], ["Ga", 0.5008, 0.8347, 0.5506], ["Ga", 0.4996, 0.3337, 0.5505], ["Ga", 0.6656, 0.6677, 0.5503], ["Ga", 0.8321, 0.0004, 0.5506], ["Ga", 0.6682, 0.1675, 0.5516], ["Ga", 0.8318, 0.4985, 0.5496], ["Ga", 0.9998, 0.833, 0.5487], ["Ga", 0.0, 0.3319, 0.5501], ["N", 0.0, 0.5, 0.5362], ["N", 0.1667, 0.8333, 0.5362], ["N", 0.0, 0.0, 0.5362], ["N", 0.1667, 0.3333, 0.5362], ["N", 0.3333, 0.6667, 0.5362], ["N", 0.3333, 0.1667, 0.5362], ["N", 0.5, 0.5, 0.5362], ["N", 0.6667, 0.8333, 0.5362], ["N", 0.5, 0.0, 0.5362], ["N", 0.6667, 0.3333, 0.5362], ["N", 0.8333, 0.6667, 0.5362], ["N", 0.8333, 0.1667, 0.5362], ["Ga", 0.0, 0.5, 0.4939], ["Ga", 0.1667, 0.8333, 0.4939], ["Ga", 0.0, 0.0, 0.4939], ["Ga", 0.1667, 0.3333, 0.4939], ["Ga", 0.3333, 0.6667, 0.4939], ["Ga", 0.3333, 0.1667, 0.4939], ["Ga", 0.5, 0.5, 0.4939], ["Ga", 0.6667, 0.8333, 0.4939], ["Ga", 0.5, 0.0, 0.4939], ["Ga", 0.6667, 0.3333, 0.4939], ["Ga", 0.8333, 0.6667, 0.4939], ["Ga", 0.8333, 0.1667, 0.4939], ["N", 0.1667, 0.6667, 0.4801], ["N", 0.3333, 1.0, 0.4801], ["N", 0.1667, 0.1667, 0.4801], ["N", 0.3333, 0.5, 0.4801], ["N", 0.5, 0.8333, 0.4801], ["N", 0.5, 0.3333, 0.4801], ["N", 0.6667, 0.6667, 0.4801], ["N", 0.8333, 1.0, 0.4801], ["N", 0.6667, 0.1667, 0.4801], ["N", 0.8333, 0.5, 0.4801], ["N", 0.0, 0.8333, 0.4801], ["N", 1.0, 0.3333, 0.4801], ["Ga", 0.1667, 0.6667, 0.4378], ["Ga", 0.3333, 1.0, 0.4378], ["Ga", 0.1667, 0.1667, 0.4378], ["Ga", 0.3333, 0.5, 0.4378], ["Ga", 0.5, 0.8333, 0.4378], ["Ga", 0.5, 0.3333, 0.4378], ["Ga", 0.6667, 0.6667, 0.4378], ["Ga", 0.8333, 1.0, 0.4378], ["Ga", 0.6667, 0.1667, 0.4378], ["Ga", 0.8333, 0.5, 0.4378], ["Ga", 0.0, 0.8333, 0.4378], ["Ga", 1.0, 0.3333, 0.4378], ["N", 0.0, 0.5, 0.424], ["N", 0.1667, 0.8333, 0.424], ["N", 0.0, 0.0, 0.424], ["N", 0.1667, 0.3333, 0.424], ["N", 0.3333, 0.6667, 0.424], ["N", 0.3333, 0.1667, 0.424], ["N", 0.5, 0.5, 0.424], ["N", 0.6667, 0.8333, 0.424], ["N", 0.5, 0.0, 0.424], ["N", 0.6667, 0.3333, 0.424], ["N", 0.8333, 0.6667, 0.424], ["N", 0.8333, 0.1667, 0.424], ["Ga", 0.0, 0.5, 0.3817], ["Ga", 0.1667, 0.8333, 0.3817], ["Ga", 0.0, 0.0, 0.3817], ["Ga", 0.1667, 0.3333, 0.3817], ["Ga", 0.3333, 0.6667, 0.3817], ["Ga", 0.3333, 0.1667, 0.3817], ["Ga", 0.5, 0.5, 0.3817], ["Ga", 0.6667, 0.8333, 0.3817], ["Ga", 0.5, 0.0, 0.3817], ["Ga", 0.6667, 0.3333, 0.3817], ["Ga", 0.8333, 0.6667, 0.3817], ["Ga", 0.8333, 0.1667, 0.3817], ["N", 0.1667, 0.6667, 0.3679], ["N", 0.3333, 1.0, 0.3679], ["N", 0.1667, 0.1667, 0.3679], ["N", 0.3333, 0.5, 0.3679], ["N", 0.5, 0.8333, 0.3679], ["N", 0.5, 0.3333, 0.3679], ["N", 0.6667, 0.6667, 0.3679], ["N", 0.8333, 1.0, 0.3679], ["N", 0.6667, 0.1667, 0.3679], ["N", 0.8333, 0.5, 0.3679], ["N", 0.0, 0.8333, 0.3679], ["N", 1.0, 0.3333, 0.3679], ["H", 0.3333, 1.0, 0.3458], ["H", 0.1667, 0.1667, 0.3458], ["H", 0.3333, 0.5, 0.3458], ["H", 0.5, 0.8333, 0.3458], ["H", 0.6667, 0.6667, 0.3458], ["H", 0.6667, 0.1667, 0.3458], ["H", 0.8333, 0.5, 0.3458], ["H", 0.0, 0.8333, 0.3458], ["H", 1.0, 0.3333, 0.3458], ["Ga", 0.9969, 0.4914, 0.9985], ["Ga", 0.1679, 0.8339, 0.0005], ["Ga", 0.0027, 0.9987, 0.9994], ["Ga", 0.1693, 0.3315, 0.9988], ["Ga", 0.3341, 0.6651, 0.0068], ["Ga", 0.3341, 0.1619, 0.9989], ["Ga", 0.505, 0.5023, 0.0002], ["Ga", 0.6691, 0.8304, 0.9988], ["Ga", 0.5035, 0.0018, 0.0003], ["Ga", 0.6671, 0.332, 0.0004], ["Ga", 0.8338, 0.6661, 0.0011], ["Ga", 0.8352, 0.1642, 0.0019], ["N", 0.1637, 0.6617, 0.0127], ["N", 0.3362, 0.9992, 0.0147], ["N", 0.171, 0.1664, 0.0135], ["N", 0.3368, 0.4996, 0.0141], ["N", 0.5024, 0.8334, 0.0133], ["N", 0.4991, 0.3319, 0.0128], ["N", 0.6665, 0.6665, 0.0153], ["N", 0.8332, 0.9957, 0.0135], ["N", 0.6666, 0.1647, 0.0149], ["N", 0.8358, 0.4993, 0.0139], ["N", 0.0021, 0.8325, 0.014], ["N", 0.0045, 0.3318, 0.0144], ["Ga", 0.1641, 0.6657, 0.0563], ["Ga", 0.334, 0.0007, 0.0562], ["Ga", 0.1674, 0.1665, 0.0555], ["Ga", 0.3337, 0.4979, 0.0567], ["Ga", 0.5025, 0.8353, 0.0565], ["Ga", 0.4997, 0.3327, 0.0555], ["Ga", 0.6666, 0.6668, 0.0564], ["Ga", 0.8336, 0.9992, 0.0558], ["Ga", 0.6667, 0.1667, 0.0564], ["Ga", 0.8337, 0.4999, 0.0558], ["Ga", 0.0, 0.8337, 0.056], ["Ga", 0.0011, 0.3335, 0.056], ["N", 0.0, 0.5, 0.0699], ["N", 0.1667, 0.8333, 0.0699], ["N", 0.0, 0.0, 0.0699], ["N", 0.1667, 0.3333, 0.0699], ["N", 0.3333, 0.6667, 0.0699], ["N", 0.3333, 0.1667, 0.0699], ["N", 0.5, 0.5, 0.0699], ["N", 0.6667, 0.8333, 0.0699], ["N", 0.5, 0.0, 0.0699], ["N", 0.6667, 0.3333, 0.0699], ["N", 0.8333, 0.6667, 0.0699], ["N", 0.8333, 0.1667, 0.0699], ["Ga", 0.0, 0.5, 0.1122], ["Ga", 0.1667, 0.8333, 0.1122], ["Ga", 0.0, 0.0, 0.1122], ["Ga", 0.1667, 0.3333, 0.1122], ["Ga", 0.3333, 0.6667, 0.1122], ["Ga", 0.3333, 0.1667, 0.1122], ["Ga", 0.5, 0.5, 0.1122], ["Ga", 0.6667, 0.8333, 0.1122], ["Ga", 0.5, 0.0, 0.1122], ["Ga", 0.6667, 0.3333, 0.1122], ["Ga", 0.8333, 0.6667, 0.1122], ["Ga", 0.8333, 0.1667, 0.1122], ["N", 0.1667, 0.6667, 0.126], ["N", 0.3333, 1.0, 0.126], ["N", 0.1667, 0.1667, 0.126], ["N", 0.3333, 0.5, 0.126], ["N", 0.5, 0.8333, 0.126], ["N", 0.5, 0.3333, 0.126], ["N", 0.6667, 0.6667, 0.126], ["N", 0.8333, 1.0, 0.126], ["N", 0.6667, 0.1667, 0.126], ["N", 0.8333, 0.5, 0.126], ["N", 0.0, 0.8333, 0.126], ["N", 1.0, 0.3333, 0.126], ["Ga", 0.1667, 0.6667, 0.1683], ["Ga", 0.3333, 1.0, 0.1683], ["Ga", 0.1667, 0.1667, 0.1683], ["Ga", 0.3333, 0.5, 0.1683], ["Ga", 0.5, 0.8333, 0.1683], ["Ga", 0.5, 0.3333, 0.1683], ["Ga", 0.6667, 0.6667, 0.1683], ["Ga", 0.8333, 1.0, 0.1683], ["Ga", 0.6667, 0.1667, 0.1683], ["Ga", 0.8333, 0.5, 0.1683], ["Ga", 0.0, 0.8333, 0.1683], ["Ga", 1.0, 0.3333, 0.1683], ["N", 0.0, 0.5, 0.1821], ["N", 0.1667, 0.8333, 0.1821], ["N", 0.0, 0.0, 0.1821], ["N", 0.1667, 0.3333, 0.1821], ["N", 0.3333, 0.6667, 0.1821], ["N", 0.3333, 0.1667, 0.1821], ["N", 0.5, 0.5, 0.1821], ["N", 0.6667, 0.8333, 0.1821], ["N", 0.5, 0.0, 0.1821], ["N", 0.6667, 0.3333, 0.1821], ["N", 0.8333, 0.6667, 0.1821], ["N", 0.8333, 0.1667, 0.1821], ["Ga", 0.0, 0.5, 0.2244], ["Ga", 0.1667, 0.8333, 0.2244], ["Ga", 0.0, 0.0, 0.2244], ["Ga", 0.1667, 0.3333, 0.2244], ["Ga", 0.3333, 0.6667, 0.2244], ["Ga", 0.3333, 0.1667, 0.2244], ["Ga", 0.5, 0.5, 0.2244], ["Ga", 0.6667, 0.8333, 0.2244], ["Ga", 0.5, 0.0, 0.2244], ["Ga", 0.6667, 0.3333, 0.2244], ["Ga", 0.8333, 0.6667, 0.2244], ["Ga", 0.8333, 0.1667, 0.2244], ["N", 0.1667, 0.6667, 0.2383], ["N", 0.3333, 1.0, 0.2383], ["N", 0.1667, 0.1667, 0.2383], ["N", 0.3333, 0.5, 0.2383], ["N", 0.5, 0.8333, 0.2383], ["N", 0.5, 0.3333, 0.2383], ["N", 0.6667, 0.6667, 0.2383], ["N", 0.8333, 1.0, 0.2383], ["N", 0.6667, 0.1667, 0.2383], ["N", 0.8333, 0.5, 0.2383], ["N", 0.0, 0.8333, 0.2383], ["N", 1.0, 0.3333, 0.2383], ["H", 0.3333, 1.0, 0.2603], ["H", 0.1667, 0.1667, 0.2603], ["H", 0.3333, 0.5, 0.2603], ["H", 0.5, 0.8333, 0.2603], ["H", 0.6667, 0.6667, 0.2603], ["H", 0.6667, 0.1667, 0.2603], ["H", 0.8333, 0.5, 0.2603], ["H", 0.0, 0.8333, 0.2603], ["H", 1.0, 0.3333, 0.2603], ["O", 0.3184, 0.1216, 0.6441], ["Tb", 0.3069, 0.6714, 0.7169], ["O", 0.8278, 0.28, 0.9166], ["O", 0.1892, 0.6434, 0.8806], ["O", 0.0231, 0.0309, 0.7926], ["O", 0.5065, 0.4224, 0.8927], ["O", 0.964, 0.0159, 0.8592], ["O", 0.9049, 0.1861, 0.6479], ["O", 0.325, 0.1095, 0.7677], ["O", 0.4004, 0.4712, 0.7501], ["O", 0.2912, 0.0899, 0.7115], ["O", 0.6858, 0.6623, 0.9141], ["O", 0.6761, 0.6504, 0.7639], ["Si", 0.3373, 0.9878, 0.9486], ["O", 0.8083, 0.4381, 0.8376], ["Tb", 0.7569, 0.2967, 0.8735], ["O", 0.2699, 0.8623, 0.7409], ["O", 0.9911, 0.9527, 0.6421], ["Si", 0.7479, 0.0598, 0.7949], ["O", 0.56, 0.6404, 0.8132], ["O", 0.3431, 0.9529, 0.9147], ["Tb", 0.0495, 0.3047, 0.9252], ["O", 0.7332, 0.6222, 0.8612], ["O", 0.8094, 0.6774, 0.9629], ["Tb", 0.6677, 0.507, 0.6775], ["Tb", 0.0235, 0.187, 0.8288], ["Si", 0.5934, 0.9332, 0.6697], ["O", 0.9687, 0.4499, 0.959], ["O", 0.1132, 0.7941, 0.6461], ["O", 0.2536, 0.4618, 0.905], ["O", 0.2108, 0.8101, 0.7972], ["Si", 0.1555, 0.7495, 0.7651], ["Si", 0.3102, 0.5998, 0.8851], ["O", 0.8093, 0.6448, 0.8091], ["Si", 0.9782, 0.0677, 0.762], ["O", 0.1993, 0.3567, 0.9604], ["O", 0.9737, 0.9831, 0.7335], ["Tb", 0.4669, 0.1654, 0.6752], ["O", 0.6545, 0.3184, 0.7031], ["Si", 0.354, 0.435, 0.6662], ["O", 0.2407, 0.2378, 0.8237], ["Tb", 0.9952, 0.3851, 0.768], ["O", 0.0088, 0.6962, 0.8488], ["Si", 0.671, 0.5369, 0.8923], ["O", 0.7645, 0.4667, 0.8982], ["O", 0.2939, 0.4954, 0.6919], ["Tb", 0.3471, 0.4483, 0.8098], ["Si", 0.8442, 0.5983, 0.8405], ["O", 0.4823, 0.9888, 0.96], ["Tb", 0.8688, 0.7446, 0.7326], ["O", 0.0773, 0.2387, 0.7576], ["Tb", 0.1351, 0.8169, 0.8891], ["O", 0.6318, 0.3431, 0.6464], ["O", 0.5284, 0.5223, 0.9598], ["Tb", 0.6115, 0.9692, 0.7357], ["O", 0.9184, 0.2156, 0.87], ["O", 0.6264, 0.6305, 0.7116], ["O", 0.0067, 0.732, 0.7607], ["O", 0.6127, 0.0538, 0.781], ["Si", 0.1509, 0.6681, 0.6556], ["O", 0.7058, 0.951, 0.882], ["O", 0.2691, 0.9536, 0.8544], ["O", 0.3018, 0.7112, 0.6424], ["Tb", 0.2547, 0.269, 0.7235], ["Si", 0.8152, 0.3141, 0.95], ["O", 0.5513, 0.4175, 0.7957], ["Si", 0.6535, 0.5853, 0.797], ["O", 0.1617, 0.6085, 0.7566], ["O", 0.8276, 0.1809, 0.9631], ["O", 0.946, 0.8299, 0.6887], ["O", 0.5054, 0.0918, 0.7351], ["O", 0.031, 0.8946, 0.9131], ["Si", 0.8734, 0.0535, 0.8804], ["O", 0.7306, 0.9613, 0.821], ["O", 0.1365, 0.636, 0.6891], ["Tb", 0.9198, 0.029, 0.6808], ["O", 0.6829, 0.3227, 0.9612], ["Si", 0.0379, 0.0281, 0.9271], ["O", 0.4113, 0.3482, 0.6854], ["O", 0.541, 0.0226, 0.6497], ["O", 0.4934, 0.5325, 0.6465], ["O", 0.8374, 0.668, 0.644], ["Tb", 0.5832, 0.7871, 0.8489], ["Si", 0.5426, 0.6153, 0.7414], ["Tb", 0.2189, 0.0319, 0.8119], ["O", 0.0832, 0.2179, 0.6959], ["O", 0.6489, 0.7988, 0.959], ["Si", 0.3402, 0.0339, 0.7385], ["O", 0.1472, 0.4569, 0.808], ["Si", 0.7974, 0.3996, 0.722], ["O", 0.6593, 0.8614, 0.6488], ["Tb", 0.3661, 0.3523, 0.9286], ["O", 0.8428, 0.5577, 0.7111], ["O", 0.3487, 0.5794, 0.8512], ["Tb", 0.5671, 0.2309, 0.7807], ["Tb", 0.0395, 0.3693, 0.6763], ["O", 0.8086, 0.023, 0.7644], ["O", 0.5064, 0.7416, 0.7444], ["O", 0.7755, 0.3703, 0.7573], ["Tb", 0.1987, 0.6633, 0.8318], ["O", 0.4529, 0.7374, 0.8964], ["O", 0.2161, 0.3631, 0.6451], ["Tb", 0.5492, 0.9462, 0.9131], ["O", 0.4587, 0.1125, 0.8204], ["O", 0.8714, 0.2195, 0.8014], ["Si", 0.9738, 0.8093, 0.656], ["O", 0.4702, 0.8529, 0.694], ["O", 0.4293, 0.8572, 0.8396], ["Si", 0.6733, 0.6698, 0.9486], ["O", 0.1993, 0.8558, 0.9619], ["O", 0.9141, 0.0622, 0.915], ["O", 0.0169, 0.0238, 0.9613], ["O", 0.1682, 0.1781, 0.9166], ["O", 0.5525, 0.0862, 0.8728], ["O", 0.3504, 0.1394, 0.9583], ["Si", 0.4356, 0.0062, 0.8473], ["O", 0.9235, 0.3631, 0.7169], ["O", 0.7221, 0.023, 0.6935], ["O", 0.0273, 0.519, 0.6424]]}, "structure_after_r2scan": {"lattice_angstrom": [[9.567, 5.524, 0.0], [-9.567, 5.524, 0.0], [0.0, 0.0, 46.29]], "sites_fractional": [["Ga", 0.9982, 0.4996, 0.6025], ["Ga", 0.167, 0.8367, 0.6025], ["Ga", 0.9993, 0.0002, 0.6036], ["Ga", 0.1716, 0.3366, 0.6056], ["Ga", 0.33, 0.6727, 0.6047], ["Ga", 0.3314, 0.1656, 0.6071], ["Ga", 0.4971, 0.5041, 0.6062], ["Ga", 0.6645, 0.8374, 0.6086], ["Ga", 0.5051, 0.0042, 0.6083], ["Ga", 0.6595, 0.3336, 0.608], ["Ga", 0.83, 0.6638, 0.6032], ["Ga", 0.8423, 0.1711, 0.61], ["N", 0.163, 0.6692, 0.5899], ["N", 0.3378, 0.9996, 0.5923], ["N", 0.1657, 0.1674, 0.592], ["N", 0.3337, 0.5074, 0.5917], ["N", 0.5011, 0.8373, 0.5929], ["N", 0.495, 0.3363, 0.5922], ["N", 0.6653, 0.6713, 0.5932], ["N", 0.8311, 0.0008, 0.5931], ["N", 0.6723, 0.171, 0.5945], ["N", 0.8284, 0.4965, 0.5918], ["N", 0.9987, 0.8321, 0.5905], ["N", 0.0036, 0.3345, 0.5921], ["Ga", 0.1666, 0.667, 0.5487], ["Ga", 0.3354, 0.0007, 0.5501], ["Ga", 0.1673, 0.1672, 0.55], ["Ga", 0.3335, 0.5009, 0.5499], ["Ga", 0.5008, 0.8347, 0.5507], ["Ga", 0.4994, 0.3337, 0.5505], ["Ga", 0.6655, 0.6678, 0.5504], ["Ga", 0.832, 0.0004, 0.5508], ["Ga", 0.6682, 0.1676, 0.5516], ["Ga", 0.8317, 0.4985, 0.5497], ["Ga", 0.9999, 0.8332, 0.5489], ["Ga", 0.0001, 0.332, 0.5502], ["N", 0.0, 0.5, 0.5362], ["N", 0.1667, 0.8333, 0.5362], ["N", 0.0, 0.0, 0.5362], ["N", 0.1667, 0.3333, 0.5362], ["N", 0.3333, 0.6667, 0.5362], ["N", 0.3333, 0.1667, 0.5362], ["N", 0.5, 0.5, 0.5362], ["N", 0.6667, 0.8333, 0.5362], ["N", 0.5, 0.0, 0.5362], ["N", 0.6667, 0.3333, 0.5362], ["N", 0.8333, 0.6667, 0.5362], ["N", 0.8333, 0.1667, 0.5362], ["Ga", 0.0, 0.5, 0.4939], ["Ga", 0.1667, 0.8333, 0.4939], ["Ga", 0.0, 0.0, 0.4939], ["Ga", 0.1667, 0.3333, 0.4939], ["Ga", 0.3333, 0.6667, 0.4939], ["Ga", 0.3333, 0.1667, 0.4939], ["Ga", 0.5, 0.5, 0.4939], ["Ga", 0.6667, 0.8333, 0.4939], ["Ga", 0.5, 0.0, 0.4939], ["Ga", 0.6667, 0.3333, 0.4939], ["Ga", 0.8333, 0.6667, 0.4939], ["Ga", 0.8333, 0.1667, 0.4939], ["N", 0.1667, 0.6667, 0.4801], ["N", 0.3333, 1.0, 0.4801], ["N", 0.1667, 0.1667, 0.4801], ["N", 0.3333, 0.5, 0.4801], ["N", 0.5, 0.8333, 0.4801], ["N", 0.5, 0.3333, 0.4801], ["N", 0.6667, 0.6667, 0.4801], ["N", 0.8333, 1.0, 0.4801], ["N", 0.6667, 0.1667, 0.4801], ["N", 0.8333, 0.5, 0.4801], ["N", 0.0, 0.8333, 0.4801], ["N", 1.0, 0.3333, 0.4801], ["Ga", 0.1667, 0.6667, 0.4378], ["Ga", 0.3333, 1.0, 0.4378], ["Ga", 0.1667, 0.1667, 0.4378], ["Ga", 0.3333, 0.5, 0.4378], ["Ga", 0.5, 0.8333, 0.4378], ["Ga", 0.5, 0.3333, 0.4378], ["Ga", 0.6667, 0.6667, 0.4378], ["Ga", 0.8333, 1.0, 0.4378], ["Ga", 0.6667, 0.1667, 0.4378], ["Ga", 0.8333, 0.5, 0.4378], ["Ga", 0.0, 0.8333, 0.4378], ["Ga", 1.0, 0.3333, 0.4378], ["N", 0.0, 0.5, 0.424], ["N", 0.1667, 0.8333, 0.424], ["N", 0.0, 0.0, 0.424], ["N", 0.1667, 0.3333, 0.424], ["N", 0.3333, 0.6667, 0.424], ["N", 0.3333, 0.1667, 0.424], ["N", 0.5, 0.5, 0.424], ["N", 0.6667, 0.8333, 0.424], ["N", 0.5, 0.0, 0.424], ["N", 0.6667, 0.3333, 0.424], ["N", 0.8333, 0.6667, 0.424], ["N", 0.8333, 0.1667, 0.424], ["Ga", 0.0, 0.5, 0.3817], ["Ga", 0.1667, 0.8333, 0.3817], ["Ga", 0.0, 0.0, 0.3817], ["Ga", 0.1667, 0.3333, 0.3817], ["Ga", 0.3333, 0.6667, 0.3817], ["Ga", 0.3333, 0.1667, 0.3817], ["Ga", 0.5, 0.5, 0.3817], ["Ga", 0.6667, 0.8333, 0.3817], ["Ga", 0.5, 0.0, 0.3817], ["Ga", 0.6667, 0.3333, 0.3817], ["Ga", 0.8333, 0.6667, 0.3817], ["Ga", 0.8333, 0.1667, 0.3817], ["N", 0.1667, 0.6667, 0.3679], ["N", 0.3333, 1.0, 0.3679], ["N", 0.1667, 0.1667, 0.3679], ["N", 0.3333, 0.5, 0.3679], ["N", 0.5, 0.8333, 0.3679], ["N", 0.5, 0.3333, 0.3679], ["N", 0.6667, 0.6667, 0.3679], ["N", 0.8333, 1.0, 0.3679], ["N", 0.6667, 0.1667, 0.3679], ["N", 0.8333, 0.5, 0.3679], ["N", 0.0, 0.8333, 0.3679], ["N", 1.0, 0.3333, 0.3679], ["H", 0.3333, 1.0, 0.3458], ["H", 0.1667, 0.1667, 0.3458], ["H", 0.3333, 0.5, 0.3458], ["H", 0.5, 0.8333, 0.3458], ["H", 0.6667, 0.6667, 0.3458], ["H", 0.6667, 0.1667, 0.3458], ["H", 0.8333, 0.5, 0.3458], ["H", 0.0, 0.8333, 0.3458], ["H", 1.0, 0.3333, 0.3458], ["Ga", 0.9964, 0.4914, 0.9985], ["Ga", 0.1664, 0.833, 0.0009], ["Ga", 0.002, 0.999, 0.9997], ["Ga", 0.1685, 0.3309, 0.9988], ["Ga", 0.3338, 0.6646, 0.0064], ["Ga", 0.3328, 0.1611, 0.9989], ["Ga", 0.504, 0.5016, 0.0001], ["Ga", 0.6683, 0.8295, 0.9986], ["Ga", 0.5018, 0.0009, 0.0002], ["Ga", 0.6665, 0.3317, 0.0001], ["Ga", 0.8331, 0.6656, 0.0007], ["Ga", 0.8344, 0.1641, 0.0017], ["N", 0.1635, 0.6612, 0.0128], ["N", 0.3354, 0.9988, 0.0148], ["N", 0.1705, 0.1659, 0.0136], ["N", 0.3365, 0.4994, 0.0141], ["N", 0.5022, 0.8332, 0.0132], ["N", 0.4985, 0.3311, 0.0127], ["N", 0.6661, 0.6658, 0.0152], ["N", 0.8322, 0.9956, 0.0135], ["N", 0.6656, 0.1643, 0.0147], ["N", 0.835, 0.499, 0.0138], ["N", 0.0006, 0.832, 0.014], ["N", 0.0039, 0.3316, 0.0144], ["Ga", 0.1641, 0.6655, 0.0563], ["Ga", 0.334, 0.0008, 0.0563], ["Ga", 0.1675, 0.1666, 0.0555], ["Ga", 0.3336, 0.4979, 0.0566], ["Ga", 0.5025, 0.8353, 0.0563], ["Ga", 0.4996, 0.3325, 0.0554], ["Ga", 0.6666, 0.6668, 0.0563], ["Ga", 0.8333, 0.9992, 0.0557], ["Ga", 0.6665, 0.1667, 0.0563], ["Ga", 0.8336, 0.5, 0.0557], ["Ga", 0.9995, 0.8334, 0.0559], ["Ga", 0.001, 0.3334, 0.0559], ["N", 0.0, 0.5, 0.0699], ["N", 0.1667, 0.8333, 0.0699], ["N", 0.0, 0.0, 0.0699], ["N", 0.1667, 0.3333, 0.0699], ["N", 0.3333, 0.6667, 0.0699], ["N", 0.3333, 0.1667, 0.0699], ["N", 0.5, 0.5, 0.0699], ["N", 0.6667, 0.8333, 0.0699], ["N", 0.5, 0.0, 0.0699], ["N", 0.6667, 0.3333, 0.0699], ["N", 0.8333, 0.6667, 0.0699], ["N", 0.8333, 0.1667, 0.0699], ["Ga", 0.0, 0.5, 0.1122], ["Ga", 0.1667, 0.8333, 0.1122], ["Ga", 0.0, 0.0, 0.1122], ["Ga", 0.1667, 0.3333, 0.1122], ["Ga", 0.3333, 0.6667, 0.1122], ["Ga", 0.3333, 0.1667, 0.1122], ["Ga", 0.5, 0.5, 0.1122], ["Ga", 0.6667, 0.8333, 0.1122], ["Ga", 0.5, 0.0, 0.1122], ["Ga", 0.6667, 0.3333, 0.1122], ["Ga", 0.8333, 0.6667, 0.1122], ["Ga", 0.8333, 0.1667, 0.1122], ["N", 0.1667, 0.6667, 0.126], ["N", 0.3333, 1.0, 0.126], ["N", 0.1667, 0.1667, 0.126], ["N", 0.3333, 0.5, 0.126], ["N", 0.5, 0.8333, 0.126], ["N", 0.5, 0.3333, 0.126], ["N", 0.6667, 0.6667, 0.126], ["N", 0.8333, 1.0, 0.126], ["N", 0.6667, 0.1667, 0.126], ["N", 0.8333, 0.5, 0.126], ["N", 0.0, 0.8333, 0.126], ["N", 1.0, 0.3333, 0.126], ["Ga", 0.1667, 0.6667, 0.1683], ["Ga", 0.3333, 1.0, 0.1683], ["Ga", 0.1667, 0.1667, 0.1683], ["Ga", 0.3333, 0.5, 0.1683], ["Ga", 0.5, 0.8333, 0.1683], ["Ga", 0.5, 0.3333, 0.1683], ["Ga", 0.6667, 0.6667, 0.1683], ["Ga", 0.8333, 1.0, 0.1683], ["Ga", 0.6667, 0.1667, 0.1683], ["Ga", 0.8333, 0.5, 0.1683], ["Ga", 0.0, 0.8333, 0.1683], ["Ga", 1.0, 0.3333, 0.1683], ["N", 0.0, 0.5, 0.1821], ["N", 0.1667, 0.8333, 0.1821], ["N", 0.0, 0.0, 0.1821], ["N", 0.1667, 0.3333, 0.1821], ["N", 0.3333, 0.6667, 0.1821], ["N", 0.3333, 0.1667, 0.1821], ["N", 0.5, 0.5, 0.1821], ["N", 0.6667, 0.8333, 0.1821], ["N", 0.5, 0.0, 0.1821], ["N", 0.6667, 0.3333, 0.1821], ["N", 0.8333, 0.6667, 0.1821], ["N", 0.8333, 0.1667, 0.1821], ["Ga", 0.0, 0.5, 0.2244], ["Ga", 0.1667, 0.8333, 0.2244], ["Ga", 0.0, 0.0, 0.2244], ["Ga", 0.1667, 0.3333, 0.2244], ["Ga", 0.3333, 0.6667, 0.2244], ["Ga", 0.3333, 0.1667, 0.2244], ["Ga", 0.5, 0.5, 0.2244], ["Ga", 0.6667, 0.8333, 0.2244], ["Ga", 0.5, 0.0, 0.2244], ["Ga", 0.6667, 0.3333, 0.2244], ["Ga", 0.8333, 0.6667, 0.2244], ["Ga", 0.8333, 0.1667, 0.2244], ["N", 0.1667, 0.6667, 0.2383], ["N", 0.3333, 1.0, 0.2383], ["N", 0.1667, 0.1667, 0.2383], ["N", 0.3333, 0.5, 0.2383], ["N", 0.5, 0.8333, 0.2383], ["N", 0.5, 0.3333, 0.2383], ["N", 0.6667, 0.6667, 0.2383], ["N", 0.8333, 1.0, 0.2383], ["N", 0.6667, 0.1667, 0.2383], ["N", 0.8333, 0.5, 0.2383], ["N", 0.0, 0.8333, 0.2383], ["N", 1.0, 0.3333, 0.2383], ["H", 0.3333, 1.0, 0.2603], ["H", 0.1667, 0.1667, 0.2603], ["H", 0.3333, 0.5, 0.2603], ["H", 0.5, 0.8333, 0.2603], ["H", 0.6667, 0.6667, 0.2603], ["H", 0.6667, 0.1667, 0.2603], ["H", 0.8333, 0.5, 0.2603], ["H", 0.0, 0.8333, 0.2603], ["H", 1.0, 0.3333, 0.2603], ["O", 0.3182, 0.1241, 0.6441], ["Tb", 0.3046, 0.6687, 0.717], ["O", 0.8278, 0.2832, 0.9165], ["O", 0.1839, 0.6368, 0.8815], ["O", 0.0125, 0.0253, 0.7909], ["O", 0.5085, 0.4137, 0.8923], ["O", 0.9523, 0.0043, 0.86], ["O", 0.902, 0.1866, 0.6476], ["O", 0.3257, 0.1117, 0.7684], ["O", 0.3953, 0.4751, 0.7481], ["O", 0.2864, 0.0866, 0.7121], ["O", 0.6803, 0.6576, 0.9138], ["O", 0.6699, 0.6468, 0.7633], ["Si", 0.3306, 0.9837, 0.9486], ["O", 0.7886, 0.4284, 0.8363], ["Tb", 0.7508, 0.2918, 0.8731], ["O", 0.2942, 0.8716, 0.7421], ["O", 0.9879, 0.9519, 0.6423], ["Si", 0.7399, 0.063, 0.7952], ["O", 0.5553, 0.6442, 0.8125], ["O", 0.3327, 0.9466, 0.9149], ["Tb", 0.0474, 0.3022, 0.9253], ["O", 0.7261, 0.6203, 0.8603], ["O", 0.8063, 0.6722, 0.9625], ["Tb", 0.6686, 0.5108, 0.6776], ["Tb", 0.0064, 0.1701, 0.8283], ["Si", 0.5887, 0.933, 0.6696], ["O", 0.9686, 0.4524, 0.9591], ["O", 0.1126, 0.7949, 0.6459], ["O", 0.2543, 0.4577, 0.9051], ["O", 0.2162, 0.8116, 0.7976], ["Si", 0.1662, 0.7627, 0.7649], ["Si", 0.307, 0.5965, 0.8857], ["O", 0.8023, 0.6406, 0.808], ["Si", 0.9677, 0.0684, 0.761], ["O", 0.1985, 0.355, 0.9606], ["O", 0.9553, 0.9853, 0.7317], ["Tb", 0.4676, 0.166, 0.6758], ["O", 0.6575, 0.3262, 0.7025], ["Si", 0.3517, 0.4331, 0.6658], ["O", 0.2266, 0.2292, 0.8239], ["Tb", 0.992, 0.3873, 0.7684], ["O", 0.9994, 0.6849, 0.8479], ["Si", 0.6703, 0.5349, 0.8917], ["O", 0.7731, 0.4744, 0.8969], ["O", 0.2904, 0.4942, 0.6909], ["Tb", 0.3387, 0.445, 0.812], ["Si", 0.8342, 0.5915, 0.8395], ["O", 0.4764, 0.9861, 0.96], ["Tb", 0.8685, 0.7491, 0.7333], ["O", 0.071, 0.2385, 0.7573], ["Tb", 0.1224, 0.806, 0.8894], ["O", 0.6311, 0.343, 0.6462], ["O", 0.5259, 0.5193, 0.9598], ["Tb", 0.6021, 0.9718, 0.7358], ["O", 0.9147, 0.211, 0.8705], ["O", 0.6232, 0.6345, 0.7108], ["O", 0.0354, 0.7808, 0.7594], ["O", 0.5998, 0.049, 0.7824], ["Si", 0.1502, 0.6688, 0.6555], ["O", 0.7001, 0.9514, 0.8825], ["O", 0.259, 0.9438, 0.8546], ["O", 0.3004, 0.7108, 0.6422], ["Tb", 0.2525, 0.2692, 0.7237], ["Si", 0.8156, 0.3165, 0.9498], ["O", 0.5403, 0.4176, 0.796], ["Si", 0.6453, 0.585, 0.7966], ["O", 0.1518, 0.6136, 0.7556], ["O", 0.8286, 0.1837, 0.963], ["O", 0.945, 0.8282, 0.6888], ["O", 0.5121, 0.1104, 0.7349], ["O", 0.0212, 0.8877, 0.914], ["Si", 0.8676, 0.0492, 0.8812], ["O", 0.735, 0.9688, 0.8214], ["O", 0.1344, 0.6381, 0.689], ["Tb", 0.914, 0.0265, 0.6816], ["O", 0.6816, 0.3229, 0.9609], ["Si", 0.0322, 0.0236, 0.9275], ["O", 0.4102, 0.3483, 0.6853], ["O", 0.5383, 0.0227, 0.6491], ["O", 0.4914, 0.5312, 0.6462], ["O", 0.8377, 0.6685, 0.6439], ["Tb", 0.582, 0.7877, 0.8489], ["Si", 0.5399, 0.6179, 0.7406], ["Tb", 0.2108, 0.026, 0.8113], ["O", 0.082, 0.2183, 0.6955], ["O", 0.6477, 0.7958, 0.959], ["Si", 0.3456, 0.0408, 0.739], ["O", 0.1459, 0.4634, 0.8075], ["Si", 0.7967, 0.4032, 0.7225], ["O", 0.6551, 0.8609, 0.6488], ["Tb", 0.3646, 0.3463, 0.9281], ["O", 0.8458, 0.5629, 0.7124], ["O", 0.3467, 0.5777, 0.8519], ["Tb", 0.5669, 0.2358, 0.7826], ["Tb", 0.0349, 0.3686, 0.6765], ["O", 0.8011, 0.0305, 0.7644], ["O", 0.5063, 0.7453, 0.7442], ["O", 0.7734, 0.375, 0.7577], ["Tb", 0.1962, 0.6633, 0.832], ["O", 0.4486, 0.7338, 0.8971], ["O", 0.2145, 0.3604, 0.6447], ["Tb", 0.5416, 0.9434, 0.9133], ["O", 0.4516, 0.1129, 0.8221], ["O", 0.8613, 0.2236, 0.802], ["Si", 0.9732, 0.8097, 0.6562], ["O", 0.4638, 0.8551, 0.6935], ["O", 0.4284, 0.8584, 0.8404], ["Si", 0.6704, 0.6659, 0.9483], ["O", 0.1941, 0.8523, 0.9624], ["O", 0.9085, 0.0581, 0.9156], ["O", 0.0146, 0.0239, 0.9617], ["O", 0.1626, 0.1724, 0.9164], ["O", 0.5426, 0.0831, 0.8742], ["O", 0.3455, 0.1362, 0.9583], ["Si", 0.4276, 0.0037, 0.8482], ["O", 0.9205, 0.3636, 0.7173], ["O", 0.716, 0.024, 0.6932], ["O", 0.0269, 0.5203, 0.642]]}, "definitions": "The barrier for holes is the channel's valence edge less the insulator's, and that for electrons is the insulator's conduction edge less the channel's. By our own rule, the glass's valence edge passes over one filled level for every 20 anions, which in oxides usually puts it 0.2 to 0.7 eV under the highest, and with nitrogen can put it further. Its conduction edge passes over up to as many empty levels that are spread over fewer than ten atoms.", "run_times": ["r²SCAN and HSE06 on the channel's crystal in our DFT code (4 atoms): 11 s on 16 vCPUs (Intel Xeon).", "melt, quench and vibrations of the glass with PET-MAD, 6 runs (110 atoms): 1,655 to 3,302 s each on 4 vCPUs (AMD EPYC).", "r²SCAN relaxation of the glass in our DFT code, 6 runs (110 atoms): 213 to 869 s each on 16 vCPUs (AMD EPYC, Intel Xeon).", "levels of the glass in our DFT code, once with HSE06 and twice with dielectric-dependent PBE0, 6 runs (110 atoms): 219 to 631 s each on 16 vCPUs (AMD EPYC, Intel Xeon).", "melt and quench of the insulator on the channel with PET-MAD, 10 runs (287 atoms): 1,121 to 1,557 s each on 16 vCPUs (AMD EPYC, Intel Xeon).", "r²SCAN relaxation of the stack in our DFT code, 10 runs (377 atoms): 394 to 1,197 s each on 16 vCPUs (Intel Xeon)."]}